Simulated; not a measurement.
{"formula": "YMgGa3", "space_group": "Cmcm", "property": "relaxed structure and formation energy", "method": {"name": "r²SCAN", "program": "dft", "known_error": "On alloys and other crystals with few anions or none in our tests, it missed measured formation enthalpies by 0.05 eV per atom and volumes by 1.5% on average. Its competing phases and elements may have used any of our builds. Put on one zero, their energies agreed within 0.13 meV per atom in nine of ten, but about one magnetic run in fifty ended in another state."}, "notes": ["A learned potential took the relaxation's first steps, and DFT finished it. No distortion of lower symmetry was looked for, except any that an order of spins or orbitals brings, so the crystal may be unstable against one.", "The hull is built from a list of measured and predicted phases of these elements, in the same method. Most of those were relaxed by a learned potential and then loosely by DFT, which in a few left the potential's cell as it was.", "In our tests the cohesive energies of 22 transition metals missed by 0.4 eV per atom on average, and a compound carries its elements' errors in proportion.", "The states at the Fermi level are averaged over about 0.1 eV.", "A label such as Ga1 counts that element's sites, in the structure's order.", "The formation energy is relative to hcp Y (ferromagnetic in r²SCAN, unlike the real metal; the moments lower that metal by about 40 meV per Y atom), hcp Mg and α-Ga.", "Our list of phases has no other structure of this formula, so none was compared."], "values": {"formation_energy_eV_per_atom": -0.527, "energy_above_hull_meV_per_atom": 6, "cohesive_energy_eV_per_atom": 3.4, "band_gap_eV": 0.0, "states_at_fermi_level_per_eV_per_atom": 0.37, "unenhanced_sommerfeld_coefficient_mJ_per_K2_per_mol_of_atoms": 0.86, "density_g_per_cm3": 5.21, "volume_Å3_per_atom": 20.53, "magnetic_order": "none", "dimensions_of_bonding": 3, "is_polar": false, "nearest_neighbours_Å": {"Ga–Ga": 2.4, "Mg–Ga": 2.71, "Y–Ga": 3.16}, "neighbours": {"Y": "12 Ga at 3.16 to 3.27 Å", "Mg": "7 Ga (1 at 2.71, 2 at 2.82 and 4 at 2.98 Å)", "Ga1": "3 Ga (1 at 2.42 and 2 at 2.47 Å), 2 Mg at 2.82 Å and 4 Y at 3.16 Å", "Ga2": "3 Ga (2 at 2.40 and 1 at 2.42 Å) and 6 Y (4 at 3.17 and 2 at 3.19 Å)", "Ga3": "2 Ga at 2.47 Å, 5 Mg (1 at 2.71 and 4 at 2.98 Å) and 2 Y at 3.27 Å"}, "shortest_distances_of_other_pairs_Å": {"Mg–Mg": 3.61, "Y–Mg": 3.74}, "lowest_mixture_of_other_formulas": [{"formula": "YGa2", "space_group": "P6/mmm", "share_of_atoms": 0.6, "formation_energy_eV_per_atom": -0.773, "structure_is_from": "the Materials Project"}, {"formula": "MgGa", "space_group": "Cmcm", "share_of_atoms": 0.4, "formation_energy_eV_per_atom": -0.173, "structure_is_by_analogy": true}], "energy_above_that_mixture_meV_per_atom": 6}, "structure": {"cell": {"a": 4.124, "b": 24.029, "c": 4.144}, "sites": [["Y", "4c", 0, 0.0761, 0.25], ["Mg", "4c", 0, 0.7942, 0.25], ["Ga", "4c", 0, 0.3744, 0.25], ["Ga", "4c", 0, 0.475, 0.25], ["Ga", "4c", 0, 0.6815, 0.25]], "relaxed_in": "r²SCAN", "before_relaxation": {"source": "a calculated one from the Alexandria database", "space_group": "Cmcm", "cell": {"a": 4.1, "b": 24.342, "c": 4.186}, "sites": [["Y", "4c", 0, 0.0758, 0.25], ["Mg", "4c", 0, 0.7943, 0.25], ["Ga", "4c", 0, 0.3747, 0.25], ["Ga", "4c", 0, 0.4748, 0.25], ["Ga", "4c", 0, 0.6823, 0.25]]}}, "notes_on_the_results": {"notes": ["The relaxed crystal is itself among the listed phases, one from Alexandria.", "No lower state came from starting with parallel or opposed spins."]}, "run_times": {"relaxation_and_ground_state": ["The learned potential PET-MAD, first guess at the structure, which DFT may not use (10 atoms): 14 s on 4 vCPUs (Intel Xeon).", "r²SCAN single point, 9 runs (10 atoms): from 11 s (144 k-points, light settings) to 28 s (480 k-points) on 4 vCPUs (AMD EPYC), summing to 2.7 min.", "r²SCAN single point, 4 runs (20 atoms, spin-polarised, light settings): from 12 s (100 k-points) to 19 s (98 k-points) on 16 vCPUs (AMD EPYC), summing to 61 s.", "r²SCAN relaxation, 2 runs (10 atoms): 12 s (243 k-points, 6 steps) and 14 s (480 k-points, 4 steps) on 16 vCPUs (AMD EPYC).", "r²SCAN single point with band energies (10 atoms, 240 k-points, bands at 254 k-points): 13 s on 16 vCPUs (AMD EPYC).", "Together these used 38 vCPU-minutes."]}}